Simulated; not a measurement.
{"formula": "Mg2GaAs", "space_group": "Cm", "property": "optical response and colour of a metal", "method": {"name": "r²SCAN", "program": "dft", "known_error": "In our tests on 21 metals, its reflectance near 633 nm missed the measured one by 4 percentage points in the median, but by 19 to 28 in copper, TiN and AuAl₂, and in an earlier test by 38 in VN."}, "notes": ["The spectrum is that of independent particles, without local fields or spin–orbit coupling. The free electrons' damping isn't calculated, but taken as 0.1 eV. The transitions between bands are smeared by 0.1 eV, and their lifetimes, which would smooth peaks and dips, are left out.", "A reflectance is a flat surface's at normal incidence, and the colour is that of its mirror reflection in daylight. They and ε are means over polarisations. The film is free-standing and has that mean ε, and the sunlight is AM1.5G. The sphere is far smaller than the wavelength, and a value for a range is a mean over photon energy. The dip is the lowest clear local minimum from 390 to 750 nm, and its place is only rough.", "The lowest plasmon is taken as the first energy at which ε₁ rises through zero with an ε₂ under 2, or under 5 if that zero is sharp. The strongest peak of energy loss can lie far higher. Over 8 eV ε₁ often grazes zero, so the plasmon can be many eV wide, and another zero could have counted. Its energy hasn't been tested against measurement."], "caution": "The crystal's structure or ground state is in some doubt; see the notes after the results.", "structure": {"cell": {"a": 7.334, "b": 4.262, "c": 11.444, "beta": 103.81}, "sites": [["Mg", "2a", 0, 0, 0], ["Mg", "2a", 0.1515, 0, 0.6011], ["Mg", "2a", 0.4076, 0, 0.2109], ["Mg", "2a", 0.5978, 0, 0.8269], ["Ga", "2a", 0.4194, 0, 0.4492], ["Ga", "2a", 0.7448, 0, 0.4321], ["As", "2a", 0.6982, 0, 0.086], ["As", "2a", 0.9071, 0, 0.7584]], "relaxed_in": "r²SCAN", "starting_structure": "a calculated one from the Alexandria database"}, "values": {"unscreened_plasma_energy_of_free_electrons_eV": 2.22, "least_unscreened_plasma_energy_over_polarisations_eV": 1.29, "polarisation_of_plasmon_and_onset": "in the direction in which the crystal conducts best", "lowest_plasmon_eV": 14.12, "interband_onset_eV": null, "reflectance_percent": {"450 nm": 42, "550 nm": 41, "633 nm": 45, "650 nm": 45}, "permittivity_at_633_nm": {"ε1": 11, "ε2": 15}, "dip_in_reflectance": {"wavelength_nm": 490, "reflectance_percent": 39}, "interband_ε2": {"0.5 eV": 6.2, "0.75 eV": 6.7, "1 eV": 7.2, "1.25 eV": 6.4, "1.5 eV": 12, "2 eV": 15, "3 eV": 16, "5 eV": 9.7}, "colour_CIELAB": {"L*": 71, "a*": 4, "b*": 0, "C*": 4}, "sunlight_absorbed_by_an_opaque_piece_percent": 59, "daylight_through_a_10_nm_film_percent": 33, "width_of_hyperbolic_range_eV": 0.07, "absorption_of_a_small_sphere_in_water_um2_per_um3": {"400 to 700 nm": 10, "700 to 1350 nm": 3.5}, "mean_interband_ε2_from_800_to_2500_nm": 7.5}, "ground_state": {"method": "r²SCAN", "program": "dft", "energy_above_hull_meV_per_atom": 89, "magnetic_order": "none"}, "notes_on_the_results": {"notes": ["The free electrons' plasma energy is 2.22 eV (2.9 at 3° from a, 2.2 along b and 1.3 nearly perpendicular to the ab plane). The plasmon is given for light polarised in the direction in which the crystal conducts best. That polarisation's ε₁ first rises through zero at 0.65 eV, but with an ε₂ of 11 that is too damped to count as a plasmon. The lowest zero that is sharp, or has little loss, is the plasmon at 14.12 eV.", "Up to 8 eV, the mean ε₂ of the transitions between bands has local peaks of 15 at 2.0 eV, 16 at 3.1 eV and 14 at 4.0 eV. For light polarised in the direction in which the crystal conducts best, the ε₂ of the transitions between bands is already over 1 at 0.3 eV, the lowest energy that is looked at, so no onset is given. A clear window, in which it stays under 1 just above the plasmon, is looked for only where the plasmon lies under 5 eV.", "At 633 nm, depending on the polarisation, the reflectance runs from 40 to 48%, a contrast of 8 points.", "The absorption of a small sphere of it in water has no strong, clear peak between 0.5 and 5 eV, but rises to 55 μm² per μm³ by 5 eV. The sphere's plasmon needs ε₁ near −3.5 and a small ε₂.", "From 0.36 eV to 0.43 eV the crystal is hyperbolic: ε₁ is negative for one polarisation and positive for another, and in both larger in size than ε₂. The loss matters least at 0.37 eV, where ε is −32 + 25i at 4° from a and 4.4 + 3.1i nearly perpendicular to the ab plane. Its lower end is set by the positive ε₁, and just beyond it ε is 3.1 + 3.6i nearly perpendicular to the ab plane. Its upper end is set by the negative ε₁, and just beyond it ε is −19 + 19i at 3° from a.", "The remaining notes are on the crystal's structure and ground state.", "The crystal's relaxation moved far from the starting structure."]}, "run_times": {"this_property": ["r²SCAN single point with independent-particle optics (8 atoms, 336 k-points, 84-point k-mesh for the optics, 99 bands, k·p interpolation between the k-points): 92 s on 4 vCPUs (AMD EPYC)."]}}